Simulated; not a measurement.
{"formula": "Rh5Sn3", "space_group": "Cmmm", "property": "relaxed structure and formation energy", "method": {"name": "r²SCAN", "program": "dft", "known_error": "On alloys and other crystals with few anions or none in our tests, it missed measured formation enthalpies by 0.05 eV per atom and volumes by 1.5% on average. Its competing phases and elements may have used any of our builds. Put on one zero, their energies agreed within 0.13 meV per atom in nine of ten, but about one magnetic run in fifty ended in another state."}, "notes": ["A learned potential took the relaxation's first steps, and DFT finished it. No distortion of lower symmetry was looked for, except any that an order of spins or orbitals brings, so the crystal may be unstable against one.", "The values with spin–orbit coupling rest on a further run, with no atom moved. All the others leave it out.", "The hull is built from a list of measured and predicted phases of these elements, in the same method. Most of those were relaxed by a learned potential and then loosely by DFT, which in a few left the potential's cell as it was.", "In our tests the cohesive energies of 22 transition metals missed by 0.4 eV per atom on average, and a compound carries its elements' errors in proportion.", "The states at the Fermi level are averaged over about 0.1 eV.", "A label such as Rh1 counts that element's sites, in the structure's order.", "The formation energy is relative to fcc Rh and grey Sn.", "r²SCAN puts grey tin, the reference for Sn, about 0.1 eV per atom too far below white tin, the metal (against the real difference in Mehl et al., arXiv:2010.07168). So a metal's formation energy can be about 0.1 eV too high for each Sn atom, as our fit to measured intermetallics also finds, with a wide scatter. That changes its energy above the hull only where elemental Sn is a competing phase."], "structure": {"cell": {"a": 7.329, "b": 8.418, "c": 4.141}, "sites": [["Rh", "2a", 0, 0, 0], ["Rh", "4e", 0.25, 0.25, 0], ["Rh", "4h", 0.2842, 0, 0.5], ["Sn", "2b", 0.5, 0, 0], ["Sn", "4j", 0, 0.209, 0.5]], "relaxed_in": "r²SCAN", "before_relaxation": {"source": "a calculated one from the Open Quantum Materials Database", "space_group": "Cmmm", "cell": {"a": 7.387, "b": 8.502, "c": 4.184}, "sites": [["Rh", "2a", 0, 0, 0], ["Rh", "4e", 0.25, 0.25, 0], ["Rh", "4h", 0.2841, 0, 0.5], ["Sn", "2b", 0.5, 0, 0], ["Sn", "4j", 0, 0.2093, 0.5]]}}, "values": {"formation_energy_eV_per_atom": -0.401, "energy_above_hull_meV_per_atom": 1, "cohesive_energy_eV_per_atom": 5.02, "band_gap_eV": 0.0, "states_at_fermi_level_per_eV_per_atom": 0.56, "unenhanced_sommerfeld_coefficient_mJ_per_K2_per_mol_of_atoms": 1.33, "density_g_per_cm3": 11.32, "volume_Å3_per_atom": 15.97, "magnetic_order": "none", "formation_energy_with_spin_orbit_eV_per_atom": -0.396, "band_gap_with_spin_orbit_eV": 0.0, "states_at_fermi_level_with_spin_orbit_per_eV_per_atom": 0.58, "dimensions_of_bonding": 3, "is_polar": false, "nearest_neighbours_Å": {"Rh–Sn": 2.61}, "neighbours": {"Rh1": "4 Sn at 2.72 Å and 8 Rh (4 at 2.79 and 4 at 2.94 Å) [cuboctahedron]", "Rh2": "6 Sn at 2.79 Å and 6 Rh (2 at 2.79 and 4 at 2.96 Å) [cuboctahedron]", "Rh3": "6 Sn (2 at 2.61, 2 at 2.73 and 2 at 2.92 Å) and 7 Rh (2 at 2.94, 4 at 2.96 and 1 at 3.16 Å)", "Sn1": "8 Rh (4 at 2.61 and 4 at 2.79 Å) and 4 Sn at 3.21 Å", "Sn2": "10 Rh at 2.72 to 2.92 Å and 2 Sn at 3.21 Å"}, "lowest_mixture_of_other_formulas": [{"formula": "Rh2Sn", "space_group": "Pnma", "share_of_atoms": 0.75, "formation_energy_eV_per_atom": -0.373, "structure_is_from": "the Materials Project"}, {"formula": "RhSn", "space_group": "Pnma", "share_of_atoms": 0.25, "formation_energy_eV_per_atom": -0.488, "structure_is_by_analogy": true}], "energy_above_that_mixture_meV_per_atom": 1}, "notes_on_the_results": {"notes": ["The RhSn in the mixture lies 27 meV per atom below a measured form, which is in space group P2_13 (COD 1538742).", "Another structure of this formula, one built by analogy in space group Pbam, lies 3 meV per atom above the crystal, which counts as a tie, and has nearly the same volume.", "No lower state came from starting with parallel or opposed spins. The first, coarse run had moments, which died in the relaxation."]}, "run_times": {"relaxation_and_ground_state": ["The learned potential PET-MAD, first guess at the structure, which DFT may not use (8 atoms): 11 s on 4 vCPUs (AMD EPYC).", "r²SCAN single point, 8 runs (8 atoms): from 10 s (288 k-points, light settings) to 26 s (250 k-points, spin-polarised, light settings) on 4 vCPUs (Intel Xeon), summing to 2.2 min.", "r²SCAN single point, 4 runs (16 atoms, spin-polarised, light settings): from 10 s to 19 s (both of those: 144 k-points) on 16 vCPUs, summing to 58 s.", "r²SCAN relaxation, 2 runs (8 atoms, 300 k-points, spin-polarised, 5 steps): 12 s each on 16 vCPUs (AMD EPYC).", "r²SCAN single point with band energies (8 atoms, 336 k-points, bands at 275 k-points): 10 s on 16 vCPUs (AMD EPYC).", "r²SCAN single point with density of states (8 atoms, 192 k-points, 1,536-point k-mesh for the density of states): 7 s on 16 vCPUs (AMD EPYC).", "r²SCAN+SOC single point with density of states (8 atoms, 192 k-points, 1,536-point k-mesh for the density of states): 36 s on 16 vCPUs (Intel Xeon).", "Together these used 46 vCPU-minutes."]}}